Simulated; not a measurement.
{"material": "amorphous W₆₁Ni₃₉", "nominal_atomic_percent": {"Ni": 39.0, "W": 61.0}, "how_its_cells_were_made": "The learned potential PET-MAD-S 1.6 cooled 6 melts of about 100 atoms (starting temperature 2500 to 2700 K) at 20 to 21 K/ps, with its pressure corrected to DFT's, to 45% of their starting temperature, and then to 300 K in a few ps. VASP, in r²SCAN at one k-point, without spin, then relaxed each glass's atoms and volume at 0 K. So fast a quench leaves more disorder than a real glass has, and the composition may really crystallise or unmix.", "cell": "Number 2 of 6. One cell's values scatter about the glass's.", "atoms_in_the_cell": {"Ni": 39, "W": 61}, "structure": {"method": "A learned potential's quench, relaxed in r²SCAN by VASP.", "cubic_cell_side_angstrom": 11.182, "positions_angstrom": {"Ni": [[3.78, 9.25, 9.38], [10.08, 8.53, 1.63], [1.46, 8.64, 9.83], [5.92, 6.76, 0.22], [6.24, 3.08, 6.37], [10.26, 1.18, 2.06], [1.76, 3.86, 7.96], [6.98, 6.57, 5.01], [10.46, 4.1, 9.05], [8.34, 0.48, 8.8], [4.39, 0.32, 10.42], [0.27, 5.49, 7.09], [10.9, 10.25, 3.15], [6.47, 10.61, 3.65], [8.14, 9.69, 6.02], [6.3, 8.78, 2.22], [1.25, 3.46, 10.34], [1.91, 5.03, 0.89], [9.05, 5.39, 10.61], [6.83, 7.94, 6.98], [9.51, 0.76, 10.98], [1.9, 9.09, 2.87], [0.99, 7.25, 5.72], [4.08, 10.1, 3.09], [0.71, 1.5, 0.28], [3.09, 9.72, 0.61], [4.74, 6.56, 6.31], [4.55, 3.77, 4.89], [4.5, 8.82, 7.06], [1.84, 2.83, 5.03], [9.51, 3.59, 2.88], [8.89, 8.92, 8.04], [6.43, 6.42, 2.6], [4.53, 10.85, 5.33], [3.38, 4.73, 9.98], [8.89, 4.82, 5.83], [6.96, 4.31, 4.1], [8.52, 9.69, 10.39], [3.03, 4.04, 3.04]], "W": [[1.23, 7.65, 0.99], [1.99, 9.49, 7.36], [10.99, 7.72, 3.65], [6.08, 1.71, 4.32], [4.36, 5.22, 1.12], [4.55, 5.96, 3.93], [10.18, 3.25, 0.45], [9.22, 5.98, 8.18], [0.79, 3.29, 2.4], [0.11, 10.21, 0.42], [11.1, 1.48, 4.38], [5.12, 7.1, 8.83], [9.58, 0.64, 6.72], [0.03, 7.84, 7.92], [8.28, 10.34, 1.64], [8.78, 0.14, 4.17], [3.99, 11.17, 7.8], [11.18, 4.9, 4.5], [6.37, 9.94, 8.67], [10.87, 1.75, 9.06], [5.69, 9.24, 11.06], [5.95, 1.82, 8.61], [5.39, 3.36, 2.49], [8.36, 2.91, 7.63], [2.54, 5.16, 5.74], [1.95, 10.92, 4.76], [7.8, 1.93, 1.88], [6.95, 0.43, 10.89], [10.74, 10.33, 8.85], [5.44, 2.76, 11.08], [0.84, 5.87, 9.92], [5.64, 8.56, 4.72], [10.56, 5.72, 1.55], [4.04, 7.8, 2.18], [8.12, 2.82, 10.21], [6.51, 4.86, 9.72], [3.76, 2.1, 6.46], [8.45, 8.68, 3.76], [6.71, 0.44, 6.51], [6.86, 5.42, 7.21], [10.85, 9.76, 5.71], [2.6, 6.68, 7.98], [7.57, 7.44, 9.53], [5.15, 0.59, 1.66], [3.01, 2.55, 0.76], [10.87, 3.18, 6.63], [1.97, 11.14, 9.8], [1.94, 6.29, 3.23], [8.13, 7.43, 0.99], [1.88, 0.27, 2.04], [3.32, 7.19, 10.76], [9.46, 7.25, 5.88], [3.05, 8.27, 5.0], [3.5, 1.6, 3.55], [1.23, 0.93, 7.01], [8.55, 2.56, 4.96], [8.79, 5.96, 3.44], [4.41, 4.35, 7.77], [10.16, 7.75, 10.36], [7.56, 4.56, 1.28], [3.14, 2.25, 9.16]]}}, "density": {"method": "The volume that VASP's r²SCAN gave after the learned potential's quench.", "known_error": "Against 31 measured amorphous metals it was 3% high on average, and its root-mean-square error in a change was 9%.", "g_per_cm3": 16.0}, "resistivity": {"method": "Calculated by the Kubo–Greenwood formula, in r²SCAN without spin, by our plane-wave PAW DFT code, at 500 eV on a shifted 3×3×3 mesh. The formula's delta function is broadened to a half-width of 0.1 eV at 1/e of its height. The conductivity is averaged over the axes. The structure is VASP's relaxed one, with no thermal motion, so the temperature enters only by the Fermi function. Spin–orbit coupling, localisation beyond the cell, and a real sample's impurities, voids and surfaces are left out.", "known_error": "It narrowly missed our bar on 93 measured amorphous metals with under 40% of Mn, Fe and Co. It was about 10% low on average, and the root-mean-square error of the logarithm was 26% (32% among films), against 53% for one constant. By a split made afterwards, the 71 that are based on transition metals give 21% against 28%, with 83% of clearly different pairs in the right order, where our bar is 85%. All ten that measure over 300 µΩ cm came out at 0.4 to 0.7 of that. Only one of the 93 held nitrogen, and none was a boride or phosphide of an early transition metal.", "cautions": ["Some of these results are doubtful; see the notes after them."], "at_300_k_microohm_cm": 140.0, "at_other_broadenings_microohm_cm": {"0.05 eV": 148.0, "0.2 eV": 136.0, "0.4 eV": 133.0}, "notes_on_the_results": {"cautions": ["In this cell, the program found no broadening at which the conductivity is level at 300 K.", "Among the checked alloys that were calculated at 100 to 200 µΩ cm, one constant did as well as this method (22%), so a small difference from another such alloy may not be real."]}}, "density_of_states": {"method": "Our sums over the same levels, in r²SCAN without spin, by our plane-wave PAW DFT code, each broadened by exp(−x²/s²) with s = 0.15 eV, and counting both spins.", "known_error": "It wasn't checked against measurements. A measured Sommerfeld coefficient is larger than the bare one, by the electrons' coupling to vibrations and spins.", "at_the_fermi_level_per_ev_and_atom": 0.75}, "run_times": ["r²SCAN ground state and Kubo–Greenwood sums in our DFT code (100 atoms): 273 s on 16 vCPUs (AMD EPYC)."]}